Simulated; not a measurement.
{"formula": "Ba2PdPoO6", "space_group": "Fm-3m", "property": "refractive index and optical absorption", "method": {"name": "r²SCAN by independent particles, moved to HSE06's gap, without excitons, local fields, phonons or spin–orbit coupling", "program": "dft", "known_error": "In our test on PbTe, whose gap spin–orbit coupling nearly closes, this method falsely made it a solar cell of 28% efficiency."}, "notes": ["The onsets share the error of HSE06's gap. We have no test on such crystals, and in our tests on nine compounds of Pd, Pt or Ir without moments, none an oxide, fluoride or chloride, HSE06 missed the measured gap by 0.3 eV on average, either way.", "The remaining notes are on the crystal's structure and ground state.", "Nearly all the compounds of Po from which the hull is built are copies of like elements' compounds, so a missing competing phase is likelier than usual.", "The ground state's two gaps alone don't show whether spin–orbit coupling has inverted the bands.", "Without spin–orbit coupling, the gap in r²SCAN of a compound of Pb, Bi or Po can be far wider than the real one, as it is in PbTe and Bi₂Te₃.", "With spin–orbit coupling a gap in r²SCAN is usually too narrow, unless the bands are inverted, so it needn't be nearer the real one than the gap without."], "caution": "Some of these results are doubtful; see the notes after them.", "values": {"refractive_index_at_long_wavelengths": 4.1, "electronic_permittivity": 16.8, "refractive_index_at_589_nm": 3.0, "abbe_number": null, "onset_of_direct_absorption_at_1_per_μm_eV": 0.77, "onset_above_band_gap_eV": 0.04, "onset_of_direct_absorption_at_10_per_μm_eV": 0.93, "direct_absorption_at_589_nm_per_μm": 48, "efficiency_of_an_ideal_solar_cell_0.5_μm_thick_by_direct_absorption_percent": 23.1}, "structure": {"cell": {"a": 8.385}, "sites": [["Ba", "8c", 0.25, 0.25, 0.25], ["Pd", "4a", 0, 0, 0], ["Po", "4b", 0.5, 0.5, 0.5], ["O", "24e", 0.2429, 0, 0]], "relaxed_in": "r²SCAN", "starting_structure": "a guess, made by putting other elements into another crystal's structure, with its cell estimated from like compounds, by learned potentials and a fit to DFT's volumes"}, "ground_state": {"method": "r²SCAN", "program": "dft", "energy_above_hull_meV_per_atom": 0, "magnetic_order": "none"}, "notes_on_the_results": {"notes": ["Spin–orbit coupling takes much of HSE06's gap, so this spectrum, which lacks it, may be far from the real one.", "Every transition is moved up by 0.33 eV, which makes the least direct gap 0.77 eV, as in HSE06. The band gap in HSE06 is 0.72 eV, and without phonons nothing is absorbed between the two.", "The transition across r²SCAN's least direct gap, at L, is allowed: its Kane energy 2|p|²/m is 7.65 eV, as a mean over polarisations. That is summed over the 2 transitions within about 0.03 eV of the lowest.", "Up to 8 eV, the mean ε₂, smoothed by 0.1 eV, has peaks of 22 at 1.5 eV, 3.5 at 4.3 eV and 3.4 at 6.9 eV.", "Light of 589 nm lies above the direct gap, so the index there is the real part of a complex one, which we haven't tested and which can change fast with the wavelength. The index doesn't rise from 656 nm to 486, where it is 3.10 and 2.39, so it has no Abbe number.", "Sunlight (AM1.5G) offers 59.4 mA/cm² above the band gap of 0.72 eV, of which a film 500 nm thick on a mirror, with no reflection at its front, absorbs 56.5. With only the radiative loss of a perfect absorber with that gap, a film's efficiency would be 23.1%.", "Where absorption is strong near so narrow a direct gap, a small error in that gap changes the index greatly, even at long wavelengths. So the index, the permittivity and any birefringence may be far off.", "Spin–orbit coupling, which is left out, narrows the least direct gap by 0.41 eV, and may move the onsets by as much. A solar cell's efficiency could be far from this one.", "Spin–orbit coupling may invert these bands, which would make this spectrum's edge false."]}, "run_times": {"this_property": ["HSE06 single point with band energies (10 atoms, 5×5×5 k-mesh, bands at 3 k-points): 35 s on 16 vCPUs (Intel Xeon).", "HSE06 single point (10 atoms, 5×5×5 k-mesh): 31 s on 16 vCPUs (Intel Xeon).", "r²SCAN single point with independent-particle optics, 2 runs (10 atoms, 6×6×6 k-mesh): 14 s (1 k-point for the optics, 28 empty bands) and 5.5 min (47 empty bands, k·p interpolation between the k-points) on 4 vCPUs (Intel Xeon).", "Together these used 40 vCPU-minutes."]}}